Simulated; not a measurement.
{"formula": "C14H28Cu2O20", "space_group": "P-1", "property": "orbital make-up of the electronic states", "method": {"name": "r²SCAN+rVV10, with Löwdin's projections of the states", "program": "our DFT code", "known_error": "In our tests on 61 crystals, our DFT code and VASP agreed within 0.05 eV on a centre and 1 point on a share nine times in ten, but another choice of orbitals often changes a share by 10 to 60% of itself, and typically moves a centre by 0.1 eV, or by 0.3 for an early metal's d and 0.7 for a metal's p."}, "notes": ["Our DFT code projects the states on free atoms' orbitals, made orthogonal by Löwdin's method, and our own script averages over energy, so counts and shares are approximate.", "A shell's centre is the mean energy of the middle 80% of its filled states, over all its element's atoms, and its marks are the means around their 10% and 90% points. Its count includes its share of the bonds, so a formally empty shell has one too.", "Energies are from the valence-band top, and states are counted down to −12 eV. A shell may have gaps between its marks, so its centre is a mean and needn't be a level. Weight in a distant band can pull a mark far out, and the centre too.", "The shares of the highest filled and the lowest empty state are means over any states that are degenerate with them. Those within 0.3 eV can differ, since a flatter band nearby can outweigh that state.", "The rest of the states lies in shells that aren't named, such as most elements' outer s, or in no orbital, as between the atoms. Most metals' empty p shells aren't projected on, so their neighbours' counts and shares take in part of that weight.", "The remaining notes are on the crystal's structure and ground state.", "r²SCAN binds monovalent Cu in oxides too weakly against divalent Cu and the metal, by about 0.1 eV for each Cu atom in our test against measurement. So it makes Cu₂O unstable against CuO and Cu, though the real one is stable.", "Without a U, the gap in r²SCAN+rVV10 of a compound with moments on an open d shell can be several times too narrow.", "r²SCAN+rVV10 can choose the wrong magnetic order, or give one to a crystal that really has none."], "caution": "Some of these results are doubtful; see the notes after them.", "values": {"filled_shells": {"Cu 3d": {"electrons_per_atom": 9.2, "centre_eV": -1.98, "lower_mark_eV": -4.6, "upper_mark_eV": -0.6}, "H 1s": {"electrons_per_atom": 0.4, "centre_eV": -7.31, "lower_mark_eV": -9.0, "upper_mark_eV": -4.0}, "C 2p": {"electrons_per_atom": 2.5, "centre_eV": -5.3, "lower_mark_eV": -10.2, "upper_mark_eV": -1.2}, "O 2p": {"electrons_per_atom": 4.9, "centre_eV": -4.26, "lower_mark_eV": -8.2, "upper_mark_eV": -1.3}}, "shares_within_0.3_eV_of_the_valence_band_top_percent": {"C 2p": 34, "Cu 3d": 32, "O 2p": 31, "the rest": 2}, "shares_within_0.3_eV_of_the_conduction_band_bottom_percent": {"Cu 3d": 68, "O 2p": 25, "C 2p": 1, "H 1s": 1, "the rest": 5}, "shares_of_the_highest_filled_state_percent": {"C 2p": 39, "O 2p": 32, "Cu 3d": 26, "the rest": 2}, "shares_of_the_lowest_empty_state_percent": {"Cu 3d": 70, "O 2p": 22, "C 2p": 2, "H 1s": 1, "the rest": 6}, "other_spins_edge_below_the_valence_band_top_eV": 0.11, "other_spins_edge_above_the_conduction_band_bottom_eV": 1.24, "top_and_bottom_have_opposite_spins": false}, "structure": {"cell": {"a": 7.166, "b": 8.143, "c": 9.439, "alpha": 83.87, "beta": 79.03, "gamma": 76.42}, "sites": [["Cu", "2i", 0.2109, 0.2045, 0.4143], ["H", "2i", -0.0373, 0.6109, 0.9186], ["H", "2i", 0.0736, 0.7248, 0.7169], ["H", "2i", 0.0886, 0.8919, 0.6164], ["H", "2i", 0.1034, 0.4938, 0.8058], ["H", "2i", 0.2105, 0.4931, 0.2719], ["H", "2i", 0.3107, 0.6398, 0.8959], ["H", "2i", 0.3469, 0.2575, 0.8649], ["H", "2i", 0.3882, 0.6719, 0.0303], ["H", "2i", 0.409, 0.113, 0.1005], ["H", "2i", 0.3806, 0.3609, 0.1839], ["H", "2i", 0.3429, 0.4696, 0.6151], ["H", "2i", 0.464, 0.58, 0.3202], ["H", "2i", 0.4845, 0.6919, 0.5875], ["H", "2i", 0.4694, 0.8485, 0.4678], ["C", "2i", 0.0178, 0.9588, 0.069], ["C", "2i", 0.1092, 0.1446, 0.8572], ["C", "2i", 0.1137, 0.2109, 0.7031], ["C", "2i", 0.1788, 0.983, 0.126], ["C", "2i", 0.2649, 0.8718, 0.2458], ["C", "2i", 0.2527, 0.1764, 0.9222], ["C", "2i", 0.287, 0.0957, 0.0561], ["O", "2i", 0.0534, 0.7817, 0.6213], ["O", "2i", 0.0956, 0.5864, 0.8679], ["O", "2i", 0.1166, 0.363, 0.6696], ["O", "2i", 0.132, 0.1027, 0.6099], ["O", "2i", 0.2501, 0.3751, 0.2486], ["O", "2i", 0.2912, 0.7139, 0.2363], ["O", "2i", 0.3222, 0.9397, 0.3383], ["O", "2i", 0.4156, 0.6789, 0.9251], ["O", "2i", 0.4313, 0.5159, 0.6566], ["O", "2i", 0.4725, 0.2001, 0.4461]], "relaxed_in": "r²SCAN+rVV10", "starting_structure": "a measured one from the Crystallography Open Database"}, "ground_state": {"method": "r²SCAN+rVV10", "program": "our DFT code", "energy_above_hull_meV_per_atom": 99, "magnetic_order": "ferromagnetic", "kind_of_order_is_decided_in_this_method": false}, "notes_on_the_results": {"notes": ["What a shell has below the lowest energy that is counted, as in the 2s bands of N, O and F, is left out, so its count can be short. That limit may run through a band here, so the marks and centres of C 2p may depend on it.", "The remaining notes are on the crystal's structure and ground state.", "The crystal's relaxation moved far from the starting structure.", "Its volume ends 11% smaller than in the measured structure from which it began. The calculation leaves out thermal and zero-point expansion.", "The magnetic order is undecided, since the lowest states are too close to rank with confidence.", "The gap depends on the order: in r²SCAN+rVV10 and on the same k-points, another state, with opposed spins and no net moment, has a gap that is 0.09 eV wider."]}, "run_times": {"this_property": ["Our DFT code, r²SCAN+rVV10 single point with density of states (64 atoms, 48 k-points, 336-point k-mesh for the density of states, spin-polarised): 8.4 min on 16 vCPUs (AMD EPYC)."]}}